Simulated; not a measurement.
{"material": "amorphous Nb₀.₅Zr₀.₅O₁.₃₇N₀.₅₉ on monolayer WSe₂", "family": "amorphous insulators on monolayer channels", "design": {"channel": "WSe2", "host": "Nb", "guest": "Zr", "share": 0.5, "nitrogen": 0.3}, "what": "one periodic stack of amorphous Nb₀.₅Zr₀.₅O₁.₃₇N₀.₅₉ and monolayer WSe₂, with two interfaces", "formula": "Nb20W12Zr20H8N24O58Se24", "method": "A stack is periodic, with one perfect trigonal prismatic sheet of 12 formula units between the two faces of a film of the insulator. The film was melted and quenched alone by the learned potential PET-MAD, with every mass set to 25 u, and four hydrogens on each face, which extra anions balance (two H₂O in an oxide). Restraints kept it within 21 Å, the anions apart, and each hydrogen on an anion near its face. That potential, with D3's dispersion, laid the sheet on the film and set the stack's height. Then r²SCAN+rVV10 relaxed its atoms for up to about eight steps at Γ, and r²SCAN at one other k-point lined up the sheet and the film's middle by the potentials at their atoms. The insulator's edges are medians over 6 cells of the glass alone, which PET-MAD quenched and r²SCAN relaxed. They are from PBE0 with 1/ε∞ of exact exchange, in one snapshot of PET-MAD's zero-point and 300 K vibrations. The sheet is cut from the 2H crystal, as r²SCAN+rVV10 relaxes that. Its edges are the free sheet's in HSE06, each moved as spin–orbit coupling moves r²SCAN's. The code is our DFT code, but for the crystal, the spin–orbit shifts and the glass's ε∞, which are VASP's.", "check_against_measurements": {"summary": "This method failed its check, against 20 barriers for holes by photoemission on MoS₂ and WS₂ of one or more layers. A change of insulator was 1.31 eV off (root mean square), where 0.5 was allowed and predicting no change gives 1.28. The values were 1.0 eV off, and the worst, one each of TiO₂ and ZnO, 2.5 eV. Three changes of channel on silica were 0.95 eV off, against 0.57. Six conduction edges by internal photoemission were from 0.4 eV too low to 1.4 eV too high. These figures are from before hydrogen was tethered to the anions in the melt. The channel's gap, which the barrier for electrons subtracts, is unchecked, as are the density, the permittivity and the bonds.", "properties": {}}, "caveats": ["The barriers rest on the dipoles of the film's faces, which the potential and the assumed amount of hydrogen set, and the standard errors leave that out. The potential feels no long-range field, and nothing keeps a film unpolarised. So a stack's barriers are for the film's middle, between faces whose own can differ by 2 eV. An insulator that is grown on a sheet may meet it quite differently, and its screening of the sheet's gap isn't included.", "A stack has a gap if r²SCAN gives it over 0.3 eV at its one k-point. The others are averaged in, and the mean is unsound if they are the majority.", "By our own rule, a cell is partly crystallised if its cations' strongest Bragg peak is over half a perfect crystal's. Glassy ones have 0.15 to 0.4 of it, and some lie between.", "The hybrid's gaps of these glasses can miss those of real films by about 2 eV either way. Silica's is 9.9 eV against a measured 8.9 (Afanas'ev and Stesmans, 2000).", "The quick quench leaves defects in some films, such as molecules of water, or silicon with under four anions."], "this_stack": {"electron_barrier_ev": 0.015, "hole_barrier_ev": 1.621, "r2scan_gap_at_one_k_point_ev": 1.843}, "mean_of_all_stacks": {"electron_barrier_ev": -0.256, "hole_barrier_ev": 1.893, "percent_with_a_gap": 100.0}, "partly_crystallised": false, "strongest_bragg_peak_of_the_cations": 0.287, "closest_pair_across_without_hydrogen": {"atoms": "Se–O", "angstrom": 3.11}, "hydrogens_on_no_anion": 0, "oxygens_with_two_or_more_hydrogens": 0, "quench_ps": 13.8, "structure_from_learned_potential": {"lattice_angstrom": [[11.424, 0.0, 0.0], [-5.712, 9.894, 0.0], [0.0, 0.0, 25.75]], "sites_fractional": [["W", 0.1778, 0.6698, 0.0646], ["Se", 0.8446, 0.3358, 0.9999], ["Se", 0.8436, 0.3362, 0.1291], ["W", 0.3436, 0.0031, 0.0644], ["Se", 0.0118, 0.6696, 0.0001], ["Se", 0.0106, 0.6698, 0.1288], ["W", 0.1773, 0.1701, 0.0646], ["Se", 0.8445, 0.8365, 0.9992], ["Se", 0.8438, 0.8362, 0.1283], ["W", 0.3436, 0.5038, 0.0644], ["Se", 0.0112, 0.1701, 0.9999], ["Se", 0.0101, 0.1693, 0.1288], ["W", 0.5106, 0.8369, 0.0638], ["Se", 0.1768, 0.503, 0.9998], ["Se", 0.1772, 0.503, 0.1291], ["W", 0.5103, 0.3358, 0.0647], ["Se", 0.1774, 0.0036, 0.9997], ["Se", 0.1767, 0.0029, 0.1288], ["W", 0.6778, 0.6702, 0.0636], ["Se", 0.3446, 0.3375, 0.0007], ["Se", 0.3439, 0.3372, 0.1291], ["W", 0.8438, 0.0031, 0.0639], ["Se", 0.5103, 0.6701, 0.9993], ["Se", 0.5121, 0.6704, 0.1277], ["W", 0.6772, 0.1695, 0.0643], ["Se", 0.3435, 0.8365, 0.9997], ["Se", 0.3446, 0.8369, 0.1287], ["W", 0.8448, 0.5026, 0.0642], ["Se", 0.5099, 0.169, 0.0002], ["Se", 0.5105, 0.1694, 0.129], ["W", 0.0107, 0.8363, 0.064], ["Se", 0.6768, 0.5014, 0.9999], ["Se", 0.678, 0.5038, 0.1286], ["W", 0.0107, 0.3365, 0.0646], ["Se", 0.6774, 0.0033, 0.9993], ["Se", 0.677, 0.0027, 0.1286], ["O", 0.6465, 0.8144, 0.6359], ["O", 0.2866, 0.6245, 0.6367], ["O", 0.4382, 0.8685, 0.6092], ["O", 0.033, 0.4172, 0.6205], ["O", 0.9712, 0.312, 0.3835], ["Nb", 0.006, 0.5366, 0.5626], ["Zr", 0.694, 0.6498, 0.3508], ["Nb", 0.0093, 0.9042, 0.3764], ["O", 0.3559, 0.2503, 0.4816], ["Zr", 0.7844, 0.3598, 0.7578], ["N", 0.8989, 0.3853, 0.5159], ["Nb", 0.1351, 0.5201, 0.8266], ["N", 0.3712, 0.6681, 0.246], ["O", 0.8356, 0.6421, 0.3106], ["O", 0.5098, 0.4777, 0.8794], ["Nb", 0.9507, 0.7522, 0.6849], ["N", 0.8486, 0.4643, 0.4161], ["O", 0.7445, 0.4878, 0.7968], ["Nb", 0.0541, 0.0388, 0.7288], ["N", 0.9423, 0.0195, 0.3514], ["O", 0.2538, 0.2306, 0.8873], ["O", 0.7611, 0.1725, 0.7832], ["N", 0.6403, 0.7934, 0.3332], ["Nb", 0.6832, 0.7057, 0.5864], ["O", 0.943, 0.1844, 0.5876], ["O", 0.2113, 0.3801, 0.6851], ["O", 0.1444, 0.6894, 0.8349], ["N", 0.4632, 0.6328, 0.5565], ["Zr", 0.8265, 0.261, 0.6407], ["O", 0.2583, 0.9918, 0.567], ["O", 0.6389, 0.5277, 0.4114], ["N", 0.4788, 0.5108, 0.3337], ["N", 0.975, 0.0969, 0.7785], ["O", 0.4646, 0.6084, 0.7053], ["Zr", 0.7868, 0.5795, 0.4662], ["Nb", 0.5573, 0.0328, 0.7884], ["O", 0.3523, 0.7347, 0.368], ["O", 0.2526, 0.1761, 0.734], ["O", 0.8524, 0.636, 0.8959], ["Nb", 0.3312, 0.41, 0.8599], ["Zr", 0.6844, 0.2547, 0.3861], ["Nb", 0.9288, 0.2001, 0.8199], ["O", 0.4166, 0.7948, 0.5001], ["Zr", 0.691, 0.4784, 0.8679], ["O", 0.664, 0.3053, 0.8906], ["N", 0.1145, 0.0241, 0.4261], ["O", 0.6895, 0.1477, 0.5807], ["N", 0.706, 0.71, 0.5069], ["O", 0.1053, 0.8835, 0.647], ["Zr", 0.735, 0.9624, 0.3798], ["O", 0.2433, 0.2955, 0.382], ["O", 0.0367, 0.2811, 0.4753], ["O", 0.1108, 0.3279, 0.8446], ["O", 0.3648, 0.4124, 0.7891], ["N", 0.8684, 0.7761, 0.606], ["N", 0.477, 0.0837, 0.5099], ["O", 0.6323, 0.4262, 0.5038], ["Zr", 0.8535, 0.1498, 0.5119], ["O", 0.0139, 0.6334, 0.6324], ["Nb", 0.126, 0.2922, 0.6187], ["Nb", 0.5236, 0.692, 0.4859], ["O", 0.0156, 0.6463, 0.7296], ["N", 0.1301, 0.6005, 0.4413], ["N", 0.0617, 0.8827, 0.7499], ["O", 0.1883, 0.532, 0.7612], ["Zr", 0.4285, 0.3701, 0.4087], ["Zr", 0.1848, 0.8044, 0.7688], ["O", 0.6057, 0.8609, 0.4418], ["N", 0.0466, 0.9336, 0.5203], ["N", 0.8703, 0.0345, 0.4504], ["Nb", 0.5205, 0.9841, 0.4523], ["N", 0.362, 0.9939, 0.7764], ["Zr", 0.2713, 0.0462, 0.4877], ["Zr", 0.054, 0.1859, 0.405], ["Zr", 0.9149, 0.5319, 0.3371], ["N", 0.589, 0.516, 0.5994], ["Zr", 0.4589, 0.782, 0.6775], ["Nb", 0.8805, 0.8938, 0.4863], ["N", 0.8533, 0.7751, 0.4188], ["N", 0.2611, 0.3209, 0.5772], ["O", 0.5719, 0.2216, 0.7718], ["O", 0.9308, 0.6455, 0.5295], ["Zr", 0.448, 0.051, 0.5908], ["Zr", 0.4415, 0.6725, 0.3188], ["O", 0.0867, 0.5486, 0.3078], ["O", 0.1692, 0.7373, 0.5556], ["O", 0.9432, 0.3976, 0.8173], ["O", 0.7749, 0.5712, 0.6834], ["Nb", 0.3254, 0.6897, 0.564], ["O", 0.5286, 0.2608, 0.5908], ["Zr", 0.1087, 0.5612, 0.6848], ["O", 0.06, 0.1161, 0.6551], ["O", 0.4095, 0.0707, 0.6703], ["Nb", 0.9906, 0.4206, 0.4447], ["O", 0.1715, 0.5298, 0.5418], ["O", 0.5662, 0.9909, 0.8532], ["Zr", 0.4405, 0.4151, 0.5355], ["O", 0.7688, 0.353, 0.3195], ["Zr", 0.851, 0.9869, 0.6296], ["O", 0.278, 0.7585, 0.7117], ["O", 0.7911, 0.0885, 0.672], ["O", 0.7949, 0.4181, 0.5974], ["N", 0.3193, 0.9263, 0.436], ["O", 0.5165, 0.2576, 0.3934], ["O", 0.4897, 0.3591, 0.6952], ["N", 0.7065, 0.1666, 0.4675], ["O", 0.8335, 0.098, 0.8781], ["Nb", 0.0627, 0.8259, 0.5746], ["Zr", 0.6685, 0.2751, 0.5274], ["Nb", 0.3772, 0.4285, 0.7162], ["O", 0.2954, 0.553, 0.8702], ["O", 0.9357, 0.3833, 0.7091], ["O", 0.8023, 0.9541, 0.5478], ["Nb", 0.6571, 0.4229, 0.6414], ["O", 0.5459, 0.9033, 0.7404], ["Nb", 0.4029, 0.1434, 0.7315], ["N", 0.6064, 0.044, 0.3819], ["O", 0.6875, 0.288, 0.6839], ["N", 0.4313, 0.5135, 0.4641], ["O", 0.0862, 0.7731, 0.3602], ["Nb", 0.2204, 0.7587, 0.4004], ["O", 0.8858, 0.8886, 0.6943], ["H", 0.2733, 0.6427, 0.2409], ["H", 0.087, 0.4647, 0.311], ["H", 0.4192, 0.6897, 0.2113], ["H", 0.4401, 0.442, 0.3042], ["H", 0.647, 0.2141, 0.8897], ["H", 0.7339, 0.0419, 0.8763], ["H", 0.3032, 0.1976, 0.907], ["H", 0.9427, 0.6806, 0.8821]]}, "structure_after_r2scan": {"lattice_angstrom": [[11.424, 0.0, 0.0], [-5.712, 9.894, 0.0], [0.0, 0.0, 25.75]], "sites_fractional": [["W", 0.1859, 0.6758, 0.0627], ["Se", 0.853, 0.3418, 0.9971], ["Se", 0.852, 0.3421, 0.1271], ["W", 0.3516, 0.0081, 0.0627], ["Se", 0.0206, 0.6759, 0.9975], ["Se", 0.0184, 0.6754, 0.1272], ["W", 0.1849, 0.1756, 0.0625], ["Se", 0.8528, 0.8428, 0.9967], ["Se", 0.852, 0.8421, 0.1268], ["W", 0.3523, 0.5096, 0.0626], ["Se", 0.0192, 0.1757, 0.9971], ["Se", 0.018, 0.1747, 0.1273], ["W", 0.5187, 0.8427, 0.0621], ["Se", 0.185, 0.5088, 0.9977], ["Se", 0.1849, 0.5083, 0.1274], ["W", 0.5183, 0.3416, 0.0627], ["Se", 0.1858, 0.0093, 0.9975], ["Se", 0.1847, 0.0084, 0.1272], ["W", 0.6864, 0.6761, 0.0615], ["Se", 0.3521, 0.3433, 0.9984], ["Se", 0.352, 0.3425, 0.1275], ["W", 0.8522, 0.0088, 0.0619], ["Se", 0.5185, 0.676, 0.9971], ["Se", 0.5209, 0.6763, 0.1263], ["W", 0.6854, 0.1757, 0.0621], ["Se", 0.3517, 0.8421, 0.9973], ["Se", 0.3525, 0.8422, 0.1275], ["W", 0.853, 0.5087, 0.0619], ["Se", 0.517, 0.174, 0.9978], ["Se", 0.5189, 0.1752, 0.1274], ["W", 0.0185, 0.8419, 0.062], ["Se", 0.6845, 0.5071, 0.9976], ["Se", 0.6863, 0.5094, 0.1267], ["W", 0.0185, 0.3415, 0.0624], ["Se", 0.685, 0.0089, 0.9972], ["Se", 0.6858, 0.0091, 0.1269], ["O", 0.6435, 0.8138, 0.6356], ["O", 0.2823, 0.6223, 0.6371], ["O", 0.4335, 0.8654, 0.6084], ["O", 0.0284, 0.4164, 0.6217], ["O", 0.9794, 0.32, 0.3836], ["Nb", 0.0003, 0.5346, 0.5624], ["Zr", 0.6879, 0.6405, 0.3491], ["Nb", 0.0086, 0.9042, 0.3771], ["O", 0.3564, 0.2444, 0.4825], ["Zr", 0.7798, 0.3559, 0.7596], ["N", 0.8931, 0.3811, 0.517], ["Nb", 0.1308, 0.5189, 0.8283], ["N", 0.3737, 0.6713, 0.2463], ["O", 0.8323, 0.6331, 0.3113], ["O", 0.5088, 0.4765, 0.8789], ["Nb", 0.9481, 0.752, 0.6847], ["N", 0.844, 0.46, 0.4161], ["O", 0.7415, 0.4868, 0.7974], ["Nb", 0.0514, 0.0375, 0.729], ["N", 0.941, 0.0198, 0.3527], ["O", 0.2515, 0.2287, 0.8852], ["O", 0.7579, 0.1695, 0.7852], ["N", 0.6363, 0.7866, 0.3351], ["Nb", 0.6807, 0.7048, 0.5859], ["O", 0.939, 0.1852, 0.588], ["O", 0.2051, 0.3786, 0.686], ["O", 0.1374, 0.6868, 0.8358], ["N", 0.4602, 0.6321, 0.5574], ["Zr", 0.8228, 0.2617, 0.6415], ["O", 0.2573, 0.9904, 0.5673], ["O", 0.6355, 0.5274, 0.4117], ["N", 0.4753, 0.5073, 0.3331], ["N", 0.9757, 0.1004, 0.779], ["O", 0.4595, 0.6044, 0.7047], ["Zr", 0.7848, 0.5783, 0.4654], ["Nb", 0.5544, 0.03, 0.7888], ["O", 0.3601, 0.729, 0.3758], ["O", 0.2511, 0.1752, 0.7321], ["O", 0.8589, 0.6375, 0.8956], ["Nb", 0.3314, 0.4107, 0.8598], ["Zr", 0.6824, 0.247, 0.3864], ["Nb", 0.9265, 0.1984, 0.822], ["O", 0.4059, 0.7849, 0.4989], ["Zr", 0.6936, 0.4826, 0.8689], ["O", 0.6642, 0.3076, 0.8896], ["N", 0.1173, 0.0262, 0.4253], ["O", 0.683, 0.147, 0.5816], ["N", 0.7012, 0.7089, 0.5074], ["O", 0.1024, 0.8834, 0.6477], ["Zr", 0.7322, 0.9535, 0.3817], ["O", 0.2428, 0.2932, 0.3824], ["O", 0.0334, 0.2799, 0.4758], ["O", 0.1062, 0.3282, 0.8468], ["O", 0.3604, 0.4112, 0.7885], ["N", 0.8669, 0.7744, 0.6059], ["N", 0.475, 0.0763, 0.5092], ["O", 0.6314, 0.426, 0.5034], ["Zr", 0.8489, 0.1481, 0.512], ["O", 0.0095, 0.6325, 0.6318], ["Nb", 0.1217, 0.2906, 0.6196], ["Nb", 0.5156, 0.6847, 0.4867], ["O", 0.0141, 0.6485, 0.729], ["N", 0.1224, 0.6032, 0.4446], ["N", 0.0611, 0.8839, 0.7506], ["O", 0.1808, 0.5316, 0.7622], ["Zr", 0.4271, 0.3657, 0.4099], ["Zr", 0.1822, 0.8028, 0.7697], ["O", 0.6073, 0.8605, 0.4456], ["N", 0.0455, 0.9318, 0.5201], ["N", 0.8712, 0.0339, 0.4516], ["Nb", 0.5124, 0.9752, 0.4516], ["N", 0.3596, 0.9927, 0.7763], ["Zr", 0.2678, 0.0406, 0.4872], ["Zr", 0.0539, 0.1864, 0.4054], ["Zr", 0.9128, 0.5256, 0.3383], ["N", 0.5847, 0.5167, 0.6014], ["Zr", 0.4549, 0.7798, 0.6774], ["Nb", 0.8761, 0.891, 0.4864], ["N", 0.8499, 0.7758, 0.4197], ["N", 0.2593, 0.3162, 0.5798], ["O", 0.5687, 0.2185, 0.7721], ["O", 0.9266, 0.6435, 0.5288], ["Zr", 0.4476, 0.0499, 0.5904], ["Zr", 0.4384, 0.6705, 0.3199], ["O", 0.1067, 0.5665, 0.3217], ["O", 0.1654, 0.7353, 0.555], ["O", 0.9386, 0.3956, 0.8185], ["O", 0.7717, 0.5716, 0.6831], ["Nb", 0.3199, 0.6873, 0.564], ["O", 0.5225, 0.2625, 0.5887], ["Zr", 0.106, 0.5605, 0.6853], ["O", 0.0549, 0.1144, 0.6555], ["O", 0.4099, 0.0691, 0.6699], ["Nb", 0.9896, 0.4204, 0.4458], ["O", 0.1657, 0.5246, 0.5434], ["O", 0.5583, 0.9838, 0.8531], ["Zr", 0.4369, 0.4074, 0.538], ["O", 0.7741, 0.345, 0.3201], ["Zr", 0.8459, 0.9867, 0.6304], ["O", 0.2747, 0.7575, 0.7116], ["O", 0.7852, 0.0884, 0.6724], ["O", 0.7906, 0.4165, 0.598], ["N", 0.3153, 0.9188, 0.4345], ["O", 0.5179, 0.2547, 0.3937], ["O", 0.4875, 0.3563, 0.6953], ["N", 0.7046, 0.1661, 0.4668], ["O", 0.8299, 0.093, 0.8794], ["Nb", 0.0615, 0.8267, 0.5745], ["Zr", 0.6653, 0.2755, 0.5274], ["Nb", 0.3724, 0.4246, 0.7155], ["O", 0.2943, 0.5523, 0.8696], ["O", 0.9309, 0.383, 0.7099], ["O", 0.8015, 0.9535, 0.549], ["Nb", 0.6527, 0.4219, 0.6421], ["O", 0.5417, 0.9016, 0.7397], ["Nb", 0.4011, 0.1414, 0.7308], ["N", 0.6031, 0.0351, 0.382], ["O", 0.6836, 0.288, 0.6846], ["N", 0.4264, 0.5045, 0.4662], ["O", 0.0818, 0.7732, 0.361], ["Nb", 0.2155, 0.7498, 0.3985], ["O", 0.8833, 0.8883, 0.6946], ["H", 0.2799, 0.6581, 0.2404], ["H", 0.1063, 0.4817, 0.3246], ["H", 0.4245, 0.6967, 0.2122], ["H", 0.4291, 0.4364, 0.3046], ["H", 0.6516, 0.218, 0.8916], ["H", 0.731, 0.0337, 0.8777], ["H", 0.3071, 0.1944, 0.899], ["H", 0.9489, 0.6813, 0.8812]]}, "definitions": "The barrier for holes is the channel's valence edge less the insulator's, and that for electrons is the insulator's conduction edge less the channel's. By our own rule, the glass's valence edge passes over one filled level for every 20 anions, which in oxides usually puts it 0.2 to 0.7 eV under the highest, and with nitrogen can put it further. Its conduction edge passes over up to as many empty levels that are spread over fewer than ten atoms.", "run_times": ["r²SCAN and HSE06 on the channel in our DFT code, 2 runs (3 to 12 atoms): 24 to 45 s each on 16 vCPUs (AMD EPYC, Intel Xeon).", "melt, quench and vibrations of the glass with PET-MAD, 6 runs (101 atoms): 1,471 to 3,587 s each on 4 vCPUs (AMD EPYC).", "r²SCAN relaxation of the glass in our DFT code, 6 runs (101 atoms): 143 to 1,300 s each on 16 vCPUs (AMD EPYC, Intel Xeon).", "levels of the glass in our DFT code, once with HSE06 and twice with dielectric-dependent PBE0, 6 runs (101 atoms): 214 to 503 s each on 16 vCPUs (AMD EPYC, Intel Xeon).", "melt and quench of the film with PET-MAD, 16 runs (130 atoms): 1,926 to 2,687 s each on 4 vCPUs (AMD EPYC).", "relaxation of the sheet on the film with PET-MAD and D3, 16 runs (166 atoms): 415 to 777 s each on 4 vCPUs (AMD EPYC).", "r²SCAN+rVV10 relaxation of the stack in our DFT code, 16 runs (166 atoms): 71 to 178 s each on 16 vCPUs (AMD EPYC, Intel Xeon)."]}